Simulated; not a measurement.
{"formula": "Ba4Nb2WO12", "space_group": "R3m", "property": "Bader charges", "method": {"name": "r²SCAN, with Bader's analysis of the density", "program": "our DFT code", "known_error": "In our tests on over 100 crystals, our DFT code's and VASP's mean charges of an element differed by 0.01 e in the median, and by about 0.3 e at most, in perchlorates, where our DFT code's match a calculation with all the electrons."}, "notes": ["Sites are numbered by element in the order of the structure's list, and are given only where an element's atoms differ by 0.05 e or more.", "A Bader charge is not an oxidation state: in a salt it's usually smaller, and in an alloy it also counts how the atoms share the space.", "Our own script averages the atoms' charges, and gives any maximum of the density on a bond between two like atoms of a non-metal or metalloid to those atoms.", "The values leave out spin–orbit coupling.", "The remaining notes are on the crystal's structure and ground state.", "In a wide-gap oxide of Ti, V, Nb, Ta, Mo or W, the gap in r²SCAN is typically 0 to 15% below the measured edge of absorption, by our tests."], "structure": {"cell": {"a": 5.785, "c": 28.143}, "sites": [["Ba", "3a", 0, 0, 0], ["Ba", "3a", 0, 0, 0.1532], ["Ba", "3a", 0, 0, 0.4232], ["Ba", "3a", 0, 0, 0.5792], ["Nb", "3a", 0, 0, 0.2898], ["Nb", "3a", 0, 0, 0.7127], ["W", "3a", 0, 0, 0.8678], ["O", "9b", 0.1631, 0.8369, 0.3277], ["O", "9b", 0.1637, 0.8363, 0.7428], ["O", "9b", 0.1645, 0.8355, 0.9141], ["O", "9b", 0.1753, 0.8247, 0.503]], "relaxed_in": "r²SCAN", "starting_structure": "a calculated one from the Materials Project"}, "values": {"mean_charges_e": {"Ba": 1.62, "Nb": 2.79, "W": 3.06, "O": -1.26}, "charges_of_unlike_sites_e": {"Nb1": 2.83, "Nb2": 2.75, "O1": -1.31, "O2": -1.23, "O3": -1.33, "O4": -1.17}, "mean_basin_volumes_Å3": {"Ba": 21.7, "Nb": 9.2, "W": 8.9, "O": 13.2}}, "ground_state": {"method": "r²SCAN", "program": "our DFT code", "energy_above_hull_meV_per_atom": 0, "magnetic_order": "none"}, "run_times": {"this_property": ["Our DFT code, r²SCAN single point with Bader charges (19 atoms, 196 k-points): 31 s on 4 vCPUs (AMD EPYC)."]}}